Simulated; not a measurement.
{"formula": "TiSeS", "space_group": "R3m", "property": "orbital make-up of the electronic states", "method": {"name": "r²SCAN+rVV10, with Löwdin's projections of the states", "program": "our DFT code", "known_error": "In our tests on 61 crystals, our DFT code and VASP agreed within 0.05 eV on a centre and 1 point on a share nine times in ten, but another choice of orbitals often changes a share by 10 to 60% of itself, and typically moves a centre by 0.1 eV, or by 0.3 for an early metal's d and 0.7 for a metal's p."}, "notes": ["Our DFT code projects the states on free atoms' orbitals, made orthogonal by Löwdin's method, and our own script averages over energy, so counts and shares are approximate.", "A shell's centre is the mean energy of the middle 80% of its filled states, over all its element's atoms, and its marks are the means around their 10% and 90% points. Its count includes its share of the bonds, so a formally empty shell has one too.", "Energies are from the Fermi level, and states are counted down to −17 eV. A shell may have gaps between its marks, so its centre is a mean and needn't be a level. Weight in a distant band can pull a mark far out, and the centre too.", "Densities of states are of both spins, and are converged to about 5%, except beside narrow peaks and in dips. Those at the Fermi level are averaged over about 0.1 eV, so beside a steep edge they take in its tail.", "The rest of the states lies in shells that aren't named, such as most elements' outer s, or in no orbital, as between the atoms. Most metals' empty p shells aren't projected on, so their neighbours' counts and shares take in part of that weight.", "These states are calculated without spin–orbit coupling, which would split Se 4p."], "structure": {"cell": {"a": 3.476, "c": 18.347}, "sites": [["Ti", "3a", 0, 0, 0], ["Se", "3a", 0, 0, 0.2465], ["S", "3a", 0, 0, 0.7393]], "relaxed_in": "r²SCAN+rVV10", "starting_structure": "a calculated one from the Open Quantum Materials Database"}, "values": {"filled_shells": {"Ti 3d": {"electrons_per_atom": 2.6, "centre_eV": -3.27, "lower_mark_eV": null, "upper_mark_eV": -1.4}, "Se 4p": {"electrons_per_atom": 4.4, "centre_eV": -2.84, "lower_mark_eV": -4.7, "upper_mark_eV": -1.2}, "S 3p": {"electrons_per_atom": 4.6, "centre_eV": -3.44, "lower_mark_eV": -4.9, "upper_mark_eV": -1.6}}, "states_at_the_fermi_level_per_eV_per_atom": 0.13, "mean_states_per_eV_per_atom_in_ranges_from_the_fermi_level": {"−1.5 to 0 eV": 0.31, "−0.3 to 0 eV": 0.069, "0 to 0.3 eV": 0.31, "0 to 1.5 eV": 0.89}, "shares_at_the_fermi_level_percent": {"Ti 3d": 64, "Se 4p": 16, "S 3p": 16, "the rest": 4}, "states_at_the_fermi_level_per_eV_per_atom_of_its_element": {"Ti 3d": 0.25, "Se 4p": 0.061, "S 3p": 0.061}}, "ground_state": {"method": "r²SCAN+rVV10", "program": "our DFT code", "energy_above_hull_meV_per_atom": 9, "magnetic_order": "none"}, "notes_on_the_results": {"notes": ["Part of Ti 3d lies far down, among the s bands, which pull its lower mark down to −7.8 eV, so that isn't given as a value.", "Within 1.5 eV of the Fermi level the density of states, per eV and atom and averaged over about 0.1 eV, is highest (2.63) at +1.45 eV. Within 1.5 eV of the Fermi level it is lowest (0.066) at −0.15 eV.", "The remaining notes are on the crystal's structure and ground state.", "The crystal lies 9 meV per atom above another structure of this formula, one from the Materials Project in space group P3m1."]}, "run_times": {"this_property": ["Our DFT code, r²SCAN+rVV10 single point with density of states (3 atoms, 12×12×12 k-mesh, 22×22×22 k-mesh for the density of states): 15 s on 16 vCPUs (AMD EPYC)."]}}